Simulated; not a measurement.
{"film": "amorphous In–Zn oxide (In:Zn = 2:1)", "defect": "one H in an oxygen vacancy", "method": "Plane-wave PAW DFT in VASP 6.6.1, with the potentials In_d, Ga_d_GW, Zn, O and H, at 450 eV, in a periodic amorphous cell of about 72 metal atoms, made self-consistent at the one k-point (¼, ¼, ¼). Each run begins with a rough one in PBEsol, which in a charged cell gives a BRMIX warning, as it starts from neutral atoms. Every run is a single point at a structure that r²SCAN relaxed in our DFT code, in a cell that a learned potential had quenched. A defect's structure is a minimum from a search about one site. It needn't be the lowest there, nor its charge the stable one. The cell has one defect for about 100 O, and a uniform background cancels any charge. Its O are matched to the perfect film's by the least movement, which also names any vacant site, and a distance from the defect is from the nearest of that site and its H. r²SCAN and LAK are meta-GGAs, and HSE06 is a screened hybrid. A shift is a core electron's binding energy, as XPS sees it, less its element's mean in the perfect cell. An initial-state shift has no hole, and is that of the depth of r²SCAN's 1s level, for the metals too. A shift with the hole comes from the cost in total energy of taking an electron from one atom's O 1s, In 3d, Ga 2p or Zn 2p shell and out of the cell, while the valence electrons relax, without spin, and the atoms and the other core electrons are held. That cost less the 1s level's depth is set against its mean over eight O, or two atoms of that metal, drawn at random from the perfect cell, and the difference is added to the initial-state shift. A defect's cell is aligned with the perfect one on the levels of the half of the atoms that lie furthest from the defect. The atoms described are any hydroxyl's O, the nearest metal to any H on metal and, where electrons are trapped, the nearby metal or pair of metals whose spheres gain most s electrons in r²SCAN. Beside an H, those must also match the metals that hold the electrons in our DFT code. If that leaves no O or no metal, the most changed one is added, which is that within 4 Å whose 1s level the defect moves most, up or down. In, Ga and Zn count as bonded to O within 2.65, 2.35 and 2.5 Å, and to H within 2.45, 2.2 and 2.25, and H to O within 1.3.", "film's_making": "The film is modelled by 8 cubic, periodic and stoichiometric cells of 168 atoms, with no surface and no hydrogen of their own. A learned potential cooled each from a melt, at 30 K/ps from 1,900 to 700 K, at no pressure. Most compositions were cooled more slowly, but those like this one then tend to crystallise. r²SCAN relaxed the cells to zero pressure, though a cube keeps a shear stress of about 1 GPa, and aged them: it put a vacancy (neutral, and +2) or a proton at each O, or a hydride beside each metal atom, relaxed, undid that and relaxed again, and kept any form that was over 0.04 eV lower with no O–O or metal–metal bond. A wider search can still find lower ones. A sputtered or ALD film isn't made so, and its structure may differ.", "known_errors": "An initial-state shift can have the wrong sign beside a defect: in our first 450 or so defects, r²SCAN's hole added 0.4 to 1.0 eV at a hydroxyl, and took 0.3 to 1.0 eV from a metal with trapped electrons, 0.2 ± 0.1 from a hydride's metal and 0.1 ± 0.2 from an O beside a vacancy. Beside a charged defect that was alone, with no free carriers, the shifts would be roughly 0.2 eV higher for each positive charge and lower for each negative one, which can be 100% of them, and that isn't added. The few drawn atoms leave the zero of the shifts with a hole unsure by about 0.04 eV, or 8% of a shift of 0.5 eV. In five defects' cells, a cutoff of 600 eV or four k-points moved r²SCAN's shifts by at most 0.01 eV, or 2% of their mean size. Between gases, such shifts were within about 5% of those of PySCF with all electrons, though each metal had only two or three gases. No larger cell was tried, and no second code has repeated a film.", "lab_check": "Against hydroxyls' measured O 1s shifts in eight crystalline hydroxides and oxyhydroxides, r²SCAN's were 14% (0.16 eV) off on average, mostly too small, which passes our bar of 25%. LAK's and HSE06's were 12% off. In amorphous InGaZnO₄, ZnGa₂O₄ and ZnAl₂O₄, seven separations of O 1s from a metal's line, less the same in that metal's own oxide, were 92% (0.23 eV) off in r²SCAN, which misses that bar, though the sources themselves scatter by 0.1 to 0.3 eV. The shifts of metal–metal bonds in GaSe and InSe had the right sign and were 33% too small, but are too few for a test. No shift at a vacancy or a hydride was checked.", "series": "XPS shifts: single H atoms in oxygen vacancies in amorphous In–Zn oxide (In:Zn = 2:1)", "cell": {"name": "cell 4, site 82", "atoms_with_no_defect": "In48 Zn24 O96", "side_Å": 13.02, "film's_density_g/cm³": 6.48}, "charge": "+1", "hydrogen_is": "H on metal", "metals_about_the_vacant_site_in_the_perfect_film": "In2Zn2", "atoms_within_4_Å_of_the_defect_or_described_below,_by_their_numbers_in_this_cell,_xyz_in_Å": "the vacant site: -0.43 -0.02 0.40; H 167: 0.00 0.00 0.00; In 31: 1.77 -0.50 0.25; Zn 56: -0.81 1.73 -0.97; Zn 59: -0.18 1.29 2.16; In 12: -2.27 -1.17 1.78; O 133: -0.10 2.53 0.67; O 139: -2.13 0.86 2.30; O 98: 1.48 -0.16 2.44; O 129: -1.68 -2.53 0.34; O 125: -2.00 0.26 -2.06; O 74: 1.21 -2.70 -0.11; O 150: 0.71 1.72 -2.34; In 18: -1.96 -1.73 -1.55; O 157: 2.75 1.48 -0.25; O 120: 2.69 -0.79 -1.68; O 161: -0.82 -2.11 3.15; Zn 53: 1.79 3.03 0.42; O 121: -3.99 -0.97 0.49; O 82: -0.41 -2.67 -2.62; In 28: 1.75 -2.68 -2.22; In 20: -0.69 1.11 -3.70; In 9: 2.83 1.33 -2.44", "atoms": [{"line": "O 1s of atom 133", "is": "the most changed O within 4 Å", "neighbours_(and_how_many_O_each_metal_has)": "Zn at 1.94 Å (4 O), Zn at 1.95 Å (4 O), Zn at 1.96 Å (4 O), Zn at 1.97 Å (4 O)", "from_the_defect_Å": 2.59, "in_the_perfect_film": "Zn at 1.91 Å (4 O), Zn at 1.94 Å (4 O), Zn at 1.96 Å (4 O), Zn at 1.99 Å (5 O)", "moved_from_there_Å": 0.2, "initial-state_shift_in_r²SCAN_eV": 0.4, "of_which_the_change_from_the_perfect_film_eV": 0.45, "shift_with_the_hole_eV": {"r²SCAN": 0.57, "LAK": 0.52, "HSE06": 0.52}}, {"line": "In 3d of atom 31", "is": "the nearest metal to an H on metal", "neighbours": "O at 2.16, 2.23, 2.24, 2.27 and 2.29 Å; H at 1.86 Å; nearest metal Zn at 3.16 Å", "from_the_defect_Å": 1.86, "in_the_perfect_film": "O at 2.17, 2.17, 2.19, 2.26, 2.29 and 2.33 Å; nearest metal Zn at 3.21 Å", "moved_from_there_Å": 0.13, "initial-state_shift_in_r²SCAN_eV": 0.16, "of_which_the_change_from_the_perfect_film_eV": 0.05, "shift_with_the_hole_eV": {"r²SCAN": -0.08, "LAK": -0.08, "HSE06": -0.08}}], "other_atoms_within_4_Å": {"columns": "the atom (and its neighbours), its distance from the defect in Å, its initial-state shift in r²SCAN, and the change in that from the perfect film, in eV", "rows": ["Zn 56 (4 O and 1 H, was 5 O) 2.14 0.29 0.48", "Zn 59 (4 O) 2.20 0.39 0.39", "In 12 (5 O, was 6 O) 2.58 0.00 0.17", "O 139 (In2Zn2) 2.70 0.34 0.40", "O 98 (In3Zn2, was In3Zn) 2.79 0.29 0.18", "O 129 (In3) 2.80 -0.04 0.19", "O 125 (In3Zn) 2.88 0.26 0.20", "O 74 (In4) 2.96 -0.07 -0.04", "O 150 (In2Zn) 2.99 -0.17 0.08", "In 18 (4 O) 3.01 0.33 0.04", "O 157 (In2Zn2) 3.14 -0.05 0.03", "O 120 (In4) 3.27 -0.23 0.00", "O 161 (In4) 3.48 -0.21 0.00", "Zn 53 (4 O) 3.55 -0.04 0.14", "O 121 (In2Zn) 3.69 -0.08 0.04", "O 82 (In3Zn) 3.76 -0.01 -0.04", "In 28 (6 O) 3.89 -0.17 -0.03", "In 20 (5 O) 3.92 0.05 0.13", "In 9 (6 O, was 5 O) 3.96 -0.10 -0.05"]}, "initial-state_shifts_in_r²SCAN_of_the_cell's_95_O": {"mean_change_from_the_perfect_film_of_the_12_within_4_Å_eV": 0.12, "greatest_eV": {"here": 0.71, "at_the_same_sites_in_the_perfect_film": 0.6}, "number_over_+0.8_eV": {"here": 0, "at_the_same_sites_in_the_perfect_film": 0}}, "rough_addition_to_the_shifts_beside_the_defect_if_it_were_alone,_with_no_background_or_free_carriers,_as_a_point_charge_in_the_film's_calculated_static_permittivity_eV": 0.18, "mean_seconds_for_one_hole_on_16_vCPUs,_with_the_last_two_starting_from_r²SCAN's_orbitals": {"the start in PBEsol": 188, "r²SCAN": 437, "LAK": 490, "HSE06": 1818}, "run_times": ["r²SCAN ground state, with core levels and field gradients, in VASP, 2 runs (168 atoms): 707 to 838 s each on 16 vCPUs (AMD EPYC).", "single points with a core hole in r²SCAN, then LAK, then HSE06, in VASP, 2 runs (168 atoms): 2,436 to 3,433 s each on 16 vCPUs (AMD EPYC, Intel Xeon).", "LAK ground state, with core levels and field gradients, in VASP (168 atoms): 858 s on 16 vCPUs (AMD EPYC).", "HSE06 ground state, with core levels and field gradients, in VASP (168 atoms): 2,991 s on 16 vCPUs (AMD EPYC)."]}